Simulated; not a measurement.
{"formula": "KBaY(BO3)2", "space_group": "R3m", "property": "relaxed structure and formation energy", "method": {"name": "r²SCAN", "program": "dft", "known_error": "On oxides and halides in our tests, it missed measured formation enthalpies by 0.07 eV per atom and volumes by 1% on average. Its competing phases and elements may have used any of our builds. Put on one zero, their energies agreed within 0.13 meV per atom in nine of ten, but about one magnetic run in fifty ended in another state."}, "notes": ["A learned potential took the relaxation's first steps, and DFT finished it. No distortion of lower symmetry was looked for, except any that an order of spins or orbitals brings, so the crystal may be unstable against one.", "The hull is built from a list of measured and predicted phases of these elements, in the same method. Most of those were relaxed by a learned potential and then loosely by DFT, which in a few left the potential's cell as it was.", "In our tests the cohesive energies of 22 transition metals missed by 0.4 eV per atom on average, and a compound carries its elements' errors in proportion.", "A label such as B1 counts that element's sites, in the structure's order.", "Our list of phases has no other structure of this formula, so none was compared.", "The relaxed crystal is itself among the listed phases, one from the Materials Project.", "The gap in r²SCAN is typically 20 to 30% too narrow, by our tests."], "structure": {"cell": {"a": 5.437, "c": 17.707}, "sites": [["K", "3a", 0, 0, 0], ["Ba", "3a", 0, 0, 0.4289], ["Y", "3a", 0, 0, 0.2218], ["B", "3a", 0, 0, 0.634], ["B", "3a", 0, 0, 0.8092], ["O", "9b", 0.1465, 0.8535, 0.8087], ["O", "9b", 0.1865, 0.8135, 0.3002]], "relaxed_in": "r²SCAN", "before_relaxation": {"source": "a calculated one from the Materials Project", "space_group": "R3m", "cell": {"a": 5.474, "c": 18.171}, "sites": [["K", "3a", 0, 0, 0], ["Ba", "3a", 0, 0, 0.4274], ["Y", "3a", 0, 0, 0.2218], ["B", "3a", 0, 0, 0.633], ["B", "3a", 0, 0, 0.8095], ["O", "9b", 0.1466, 0.8534, 0.809], ["O", "9b", 0.1863, 0.8137, 0.2994]]}}, "values": {"formation_energy_eV_per_atom": -3.051, "energy_above_hull_meV_per_atom": 0, "cohesive_energy_eV_per_atom": 6.36, "band_gap_eV": 4.75, "gap_is_direct": true, "least_direct_gap_eV": 4.75, "density_g_per_cm3": 4.21, "volume_Å3_per_atom": 13.74, "magnetic_order": "none", "dimensions_of_bonding": 3, "is_polar": true, "nearest_neighbours_Å": {"B–O": 1.38, "Y–O": 2.24, "K–O": 2.79, "Ba–O": 2.85}, "neighbours": {"K": "9 O (6 at 2.79 and 3 at 3.07 Å) [3 more O at 3.66 Å]", "Ba": "9 O (6 at 2.85 and 3 at 2.88 Å)", "Y": "6 O (3 at 2.24 and 3 at 2.26 Å) [YO₆ octahedron, angles 85 to 95°]", "B1 and B2": "3 O at 1.38 Å", "O1": "1 B at 1.38 Å, 1 Y at 2.26 Å, 2 Ba at 2.85 Å and 1 K at 3.07 Å", "O2": "1 B at 1.38 Å, 1 Y at 2.24 Å, 2 K at 2.79 Å and 1 Ba at 2.88 Å"}, "shortest_distances_of_other_pairs_Å": {"K–B": 3.19, "K–Ba": 3.57, "Ba–Y": 3.67, "K–Y": 3.71}, "lowest_mixture_of_other_formulas": [{"formula": "Ba3Y(BO3)3", "space_group": "P6_3cm", "share_of_atoms": 0.485, "formation_energy_eV_per_atom": -3.166, "structure_is_from": "the Materials Project"}, {"formula": "K3Y3(BO3)4", "space_group": "P2_1/c", "share_of_atoms": 0.333, "formation_energy_eV_per_atom": -3.009, "structure_is_from": "the Materials Project"}, {"formula": "K3Y(BO3)2", "space_group": "Pnnm", "share_of_atoms": 0.182, "formation_energy_eV_per_atom": -2.701, "structure_is_from": "the Materials Project"}], "energy_above_that_mixture_meV_per_atom": -22}, "notes_on_the_results": {"notes": ["Through its 9 O, Ba shares a face with 1 Y, edges with 3 Y and 3 B, and corners with 6 Ba and 3 B. Through its 6 O, Y shares a face with 1 Ba, edges with 3 Ba, and corners with 6 B. Through its 3 O, B1 shares corners with 3 Ba and 3 Y. Through its 3 O, B2 shares edges with 3 Ba, and corners with 3 Y. That count leaves out K.", "The formation energy is relative to bcc K, bcc Ba, hcp Y (ferromagnetic in r²SCAN, unlike the real metal; the moments lower that metal by about 40 meV per Y atom), α-rhombohedral B and O₂ molecules.", "No moments survive from a start with parallel spins.", "The band gap is direct, at Γ."]}, "run_times": {"relaxation_and_ground_state": ["r²SCAN single point, 2 runs (11 atoms): 11 s (245 k-points) and 13 s (108 k-points, spin-polarised) on 4 vCPUs (Intel Xeon).", "r²SCAN relaxation (11 atoms, 108 k-points, 6 steps): 22 s on 4 vCPUs (Intel Xeon).", "r²SCAN single point with band energies, 2 runs (11 atoms, 108 k-points): 9 s (bands at 13 k-points) and 25 s (bands at 60 k-points) on 4 vCPUs.", "Together these used 5.3 vCPU-minutes."]}}